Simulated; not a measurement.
{"formula": "YCoO3", "space_group": "Pnma", "property": "point defect", "of": {"defect": "Mg on Y's site"}, "method": {"name": "HSE06 supercell at one k-point, with the atoms held where r²SCAN left them after a search in PBEsol, and corrected for its size", "program": "VASP 6.6.1, with our DFT code for the band gap and the permittivities, and pydefect 0.10.1 for the correction", "known_error": "Only two deep acceptors' levels were checked, which were 0.06 and 0.13 eV deeper than measured; it binds localised holes less deeply than our study in r²SCAN, by up to 2 eV in the widest gaps."}, "notes": ["Charges from +1 to −1 were calculated, in a supercell of 80 atoms whose images lie 10.3 Å apart. There, at one mean-value k-point, away from Γ, VASP relaxed eight defect structures with PBEsol, and then, with r²SCAN, the best at each charge that the defect held. A relaxation stops, often at its first step in the second functional, once it is predicted to gain under 4 meV more in the first or 8 meV in the second, and that gain is counted. One that runs out of steps may have up to 50 meV left. The size correction (after Kumagai and Oba) uses a static permittivity of 16.7 to 17.5 by axis.", "Only the nearest neighbours are listed, so longer bonds may be left out. The host's Co may turn high-spin beside a defect, which wasn't sought, so lower states may have been missed.", "HSE06 may make the gap of a non-magnetic compound of Co far too wide, as it does pyrite's by over 1 eV, so levels may lie nearer one edge or both than is given.", "The remaining notes are on the crystal's structure and ground state.", "A real form can lie above another if it is made at high pressure or temperature. DFT can also misrank two forms, as r²SCAN puts rutile above anatase, and hcp Co above bcc."], "caution": "Some of these results are doubtful; see the notes after them.", "structure": {"cell": {"a": 5.413, "b": 7.358, "c": 5.131}, "sites": [["Y", "4c", 0.0697, 0.25, 0.4816], ["Co", "4a", 0, 0, 0], ["O", "4c", 0.4739, 0.25, 0.5968], ["O", "8d", 0.2, 0.5488, 0.6945]], "relaxed_in": "r²SCAN", "starting_structure": "a calculated one from the Materials Project"}, "values": {"host_band_gap_eV": 3.17, "stable_charges": [0, -1], "further_charges_may_be_stable": true, "transition_levels": [{"charges": "0/-1", "above_valence_band_eV": 0.91, "below_conduction_band_eV": 2.26}]}, "ground_state": {"method": "r²SCAN", "program": "our DFT code", "energy_above_hull_meV_per_atom": 14, "magnetic_order": "none"}, "notes_on_the_results": {"notes": ["VASP then ran HSE06 on three of the defect's structures and on the perfect cell, with the atoms held. Those are the states that were stable in r²SCAN or might become so, and the hybrid hasn't tested any other charge. The valence-band top is the perfect cell's highest level, moved by r²SCAN's step from its k-point to the true top, and the gap of 3.2 eV is HSE06's by our DFT code.", "As the Fermi level rises through the gap, the defect's charge goes from 0 to −1. (0/−1) lies 0.91 eV above the valence-band top and 2.26 eV below the conduction-band bottom. No positive state was found to be stable in the gap (but no starting structure put a second hole into the first one's distortion).", "Counting from the valence-band top, the study from r²SCAN's energies, in the same gap, has (0/−1) at 0.32 eV. That study's energy at a charge of 0 isn't plain r²SCAN's, whose self-interaction tends to spread a carrier. The trapped hole's energy is taken from its orbital, as calculated in the same structure without that carrier.", "At a charge of −1, it has 7 O at 2.03 to 2.66 Å, where Y had 8 O at 2.22 to 2.55 Å (of which 1 O is now 2.65 Å away). At a charge of 0, with one unpaired electron and 67% of the atoms' spin on one Co, it has 6 O at 2.01 to 2.64 Å, where Y had 8 O at 2.22 to 2.55 Å (of which 2 O are now 2.68 Å away).", "At a charge of 0, HSE06 leaves a force of 0.9 eV/Å, net of any in the perfect cell, on an atom, so that state might gain up to some tenths of an eV by relaxing. With self-interaction taken out, the study in r²SCAN traps a hole 0.32 eV from the valence-band top, at a charge of 0. Methods can differ by half an eV or more on such a carrier, even on one structure.", "The remaining notes are on the crystal's structure and ground state.", "The crystal lies 14 meV per atom above another structure of this formula, one from our own calculations in space group P2_1/m.", "At its size, the gap in r²SCAN is typically 20 to 40% too narrow, by our tests, and can be under half the real one."]}, "run_times": {"this_property": ["Our DFT code, r²SCAN single point, 2 runs (20 atoms): 9 s (54 k-points) and 15 s (200 k-points) on 4 vCPUs (AMD EPYC).", "Our DFT code, HSE06 single point with band energies (20 atoms, 90 k-points, bands at 4 k-points): 3.4 min on 16 vCPUs (AMD EPYC).", "Our DFT code, r²SCAN single point with band energies (20 atoms, 96 k-points, bands at 4 k-points): 21 s on 4 vCPUs (AMD EPYC).", "Our DFT code, r²SCAN DFPT Γ-point phonons, permittivity and Born charges with their ground state (20 atoms, 120 k-points, further k-points of its own for the field's response): 3.2 min on 16 vCPUs (AMD EPYC).", "pydefect, finite-size charge corrections, 14 runs: 2 to 4 s each on 4 vCPUs, summing to 39 s.", "Its runs, timed or not, include those on the perfect crystal, and the semilocal search for the defect's structures."]}}